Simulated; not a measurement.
{"formula": "In3Sn2", "space_group": "R-3m", "property": "Bader charges", "method": {"name": "r²SCAN, with Bader's analysis of the density", "program": "our DFT code", "known_error": "In our tests on over 100 crystals, our DFT code's and VASP's mean charges of an element differed by 0.01 e in the median, and by about 0.3 e at most, in perchlorates, where our DFT code's match a calculation with all the electrons."}, "notes": ["A Bader charge is not an oxidation state: in a salt it's usually smaller, and in an alloy it also counts how the atoms share the space.", "Our own script averages the atoms' charges, and gives any maximum of the density on a bond between two like atoms of a non-metal or metalloid to those atoms.", "Electrons between the atoms, as in an electride, count as an atom's unless the density has a maximum there.", "The values leave out spin–orbit coupling.", "The remaining notes are on the crystal's structure and ground state.", "r²SCAN puts grey tin, the reference for Sn, about 0.1 eV per atom too far below white tin, the metal (against the real difference in Mehl et al., arXiv:2010.07168). So a metal's formation energy can be about 0.1 eV too high for each Sn atom, as our fit to measured intermetallics also finds, with a wide scatter. That changes its energy above the hull only where elemental Sn is a competing phase."], "values": {"mean_charges_e": {"In": 0.03, "Sn": -0.04}, "mean_basin_volumes_Å3": {"In": 26.5, "Sn": 27.2}}, "structure": {"cell": {"a": 3.342, "c": 41.536}, "sites": [["In", "3a", 0, 0, 0], ["In", "6c", 0, 0, 0.4], ["Sn", "6c", 0, 0, 0.1996]], "relaxed_in": "r²SCAN", "starting_structure": "a calculated one from the Alexandria database"}, "ground_state": {"method": "r²SCAN", "program": "our DFT code", "energy_above_hull_meV_per_atom": 111, "magnetic_order": "none"}, "run_times": {"this_property": ["Our DFT code, r²SCAN single point with Bader charges (5 atoms, 675 k-points): 8 s on 4 vCPUs (AMD EPYC)."]}}